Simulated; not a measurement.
{"formula": "SrSc2O4", "space_group": "Pnma", "property": "point defect", "of": {"defect": "Sr on Sc's site", "site": ["Sc", "4c", 0.0697, 0.25, 0.39]}, "method": {"name": "HSE06 supercell at one k-point, with the atoms held where r²SCAN left them after a search in PBEsol, and corrected for its size", "program": "VASP 6.6.1, with our DFT code for the band gap and the permittivities, and pydefect 0.10.1 for the correction", "known_error": "This sort of defect wasn't checked systematically, but donors' levels deeper than 0.1 eV were 0.3 eV from measured ones on average, and anion vacancies' 0.5 eV; it binds localised holes less deeply than our study in r²SCAN, by up to 2 eV in the widest gaps."}, "notes": ["Only the nearest neighbours are listed, so longer bonds may be left out.", "The remaining notes are on the crystal's structure and ground state.", "The gap in r²SCAN is typically 20 to 30% too narrow, by our tests."], "caution": "Some of these results are doubtful; see the notes after them.", "structure": {"cell": {"a": 9.696, "b": 3.186, "c": 11.295}, "sites": [["Sr", "4c", 0.2447, 0.25, 0.1537], ["Sc", "4c", 0.0697, 0.25, 0.39], ["Sc", "4c", 0.0787, 0.25, 0.8939], ["O", "4c", 0.0745, 0.25, 0.5737], ["O", "4c", 0.2925, 0.25, 0.8403], ["O", "4c", 0.3835, 0.25, 0.5205], ["O", "4c", 0.4782, 0.25, 0.2834]], "relaxed_in": "r²SCAN", "starting_structure": "a calculated one from the Alexandria database"}, "values": {"host_band_gap_eV": 5.15, "stable_charges": [0, -1], "further_charges_may_be_stable": true, "transition_levels": [{"charges": "0/-1", "above_valence_band_eV": 0.69, "below_conduction_band_eV": 4.46}]}, "ground_state": {"method": "r²SCAN", "program": "our DFT code", "energy_above_hull_meV_per_atom": 0, "magnetic_order": "none"}, "notes_on_the_results": {"notes": ["Charges from +1 to −1 were calculated, in a supercell of 84 atoms whose images lie 9.6 Å apart. There, at one mean-value k-point, away from Γ, VASP relaxed ten defect structures with PBEsol, and then, with r²SCAN, the best at each charge that the defect held. A relaxation stops, often at its first step in the second functional, once it is predicted to gain under 4 meV more in the first or 8 meV in the second, and that gain is counted. One that runs out of steps may have up to 50 meV left. The size correction (after Kumagai and Oba) uses a static permittivity of 16 to 21 by axis. Of two sites it is on the one that is lowest at a charge of −1, by 0.33 eV in PBEsol. Its other charges were started only there, and on another site its levels may differ.", "VASP then ran HSE06 on two of the defect's structures and on the perfect cell, with the atoms held. Those are the states that were stable in r²SCAN or might become so, and the hybrid hasn't tested any other charge. The valence-band top is the perfect cell's highest level, moved by r²SCAN's step from its k-point to the true top, and the gap of 5.2 eV is HSE06's by our DFT code.", "As the Fermi level rises through the gap, the defect's charge goes from 0 to −1. (0/−1) lies 0.69 eV above the valence-band top and 4.46 eV below the conduction-band bottom. No positive state was found to be stable in the gap (but no starting structure put a second hole into the first one's distortion).", "Counting from the valence-band top, the study from r²SCAN's energies, in the same gap, has (0/−1) at 1.02 eV. That study's energy at a charge of 0 isn't plain r²SCAN's, whose self-interaction tends to spread a carrier. The trapped hole's energy is taken from its orbital, as calculated in the same structure without that carrier.", "At a charge of −1, it has 6 O at 2.33 to 2.46 Å, where Sc had 6 O at 2.08 to 2.16 Å. At a charge of 0, with one unpaired electron and 62% of the atoms' spin on one O, it has 6 O at 2.35 to 2.43 Å, where Sc had 6 O at 2.08 to 2.16 Å.", "With self-interaction taken out, the study in r²SCAN traps a hole 1.02 eV from the valence-band top, at a charge of 0. Methods can differ by half an eV or more on such a carrier, even on one structure.", "HSE06 often makes so wide a gap too narrow, by a few tenths of an eV or, in the widest, by over 2 eV, so levels may lie further from one edge or both than is given, and one just inside the true gap may be missed.", "The remaining notes are on the crystal's structure and ground state.", "Only estimates put some other structures of this formula higher, so one may still be lower. They rest partly on a stored DFT result in ABINIT's r²SCAN, shifted by a fit to the scale of our DFT code's r²SCAN, and partly on a structure that a learned potential relaxed, and DFT didn't."]}, "run_times": {"this_property": ["Our DFT code, r²SCAN single point (28 atoms, 24 k-points): 12 s on 4 vCPUs (AMD EPYC).", "Our DFT code, HSE06 single point with band energies (28 atoms, 24 k-points, bands at 1 k-point): 1.9 min on 16 vCPUs (AMD EPYC).", "Our DFT code, r²SCAN single point with band energies (28 atoms, 81 k-points, bands at 4 k-points): 7 s on 16 vCPUs (AMD EPYC).", "Our DFT code, r²SCAN DFPT Γ-point phonons, permittivity and Born charges with their ground state (28 atoms, 24 k-points, further k-points of its own for the field's response): 60 s on 16 vCPUs (AMD EPYC).", "pydefect, finite-size charge corrections, 19 runs: 2 to 5 s each on 4 vCPUs (AMD EPYC), summing to 59 s.", "Its runs, timed or not, include those on the perfect crystal, and the semilocal search for the defect's structures."]}}